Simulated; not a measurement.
{"formula": "Ti4Rh2Zn3", "space_group": "C2/m", "property": "magnetic ground state among collinear orders", "method": {"name": "r²SCAN", "program": "dft", "known_error": "On metals with no moment on V to Ni or in an f shell in our tests, it told rightly whether a magnet has a net moment or is an antiferromagnet in 4 of 7, gave moments to 7 of 18 that have no magnetic order, and made weak magnets' moments several times too large. Its competing phases and elements may have used any of our builds. Put on one zero, their energies agreed within 0.13 meV per atom in nine of ten, but about one magnetic run in fifty ended in another state."}, "notes": ["The moments are spins alone, and a site's is that within a sphere whose radius is about 0.4 of its atom's shortest bond.", "A label such as Ti1 counts that element's sites, in the structure's order."], "caution": "Some of these results are doubtful; see the notes after them.", "structure": {"cell": {"a": 13.088, "b": 4.358, "c": 5.129, "beta": 112.33}, "sites": [["Ti", "4i", 0.2247, 0, 0.1516], ["Ti", "4i", 0.4457, 0, 0.2179], ["Rh", "4i", 0.3467, 0, 0.7017], ["Zn", "2a", 0, 0, 0], ["Zn", "4i", 0.1181, 0, 0.5674]], "relaxed_in": "r²SCAN", "starting_structure": "a calculated one from the Alexandria database"}, "values": {"magnetic_order": "antiferromagnetic", "kind_of_order_is_decided_in_this_method": true, "net_moment_μB_per_formula_unit": 0.0, "site_moments_μB": {"Ti1": [0.11, -0.11], "Ti2": [0.33, -0.33], "Rh": [0.04, -0.04]}, "list_of_orders": [{"order": "the ground state's order (spins opposed in all of the Ti2–Ti2 pairs at 3.07 Å, none at 4.36 Å and none at 5.22 Å)", "energy_meV_per_magnetic_atom": -9.7}, {"order": "spins opposed in all of the Ti2–Ti2 pairs at 3.07 Å, all at 4.36 Å and half at 5.22 Å", "energy_meV_per_magnetic_atom": -6.5}, {"order": "spins opposed in all of the Ti2–Ti2 pairs at 3.07 Å, none at 4.36 Å and all at 5.22 Å", "energy_meV_per_magnetic_atom": -4.6}, {"order": "parallel spins", "energy_meV_per_magnetic_atom": 0}]}, "ground_state": {"method": "r²SCAN", "program": "dft", "energy_above_hull_meV_per_atom": 116}, "notes_on_the_results": {"notes": ["By their coarse meshes of k-points, the list's energies can be several meV off.", "Spins are parallel out to 2.70 Å, and opposed in all of the Ti2–Ti2 pairs at 3.07 Å and in none at 4.36 Å. DFT often gives a metal weak moments that the real one lacks, so this one's may not be real.", "This is the lowest state found from 13 collinear starts. The list's distances and energies, per magnetic atom, are from rougher runs with fewer k-points, on the structure relaxed from parallel spins. With the full k-points, and relaxed only where that promised a gain, this state lies 10.0 meV per magnetic atom below parallel spins. Relaxing this order promised next to no gain, so its structure is the one to which the parallel start relaxed. The list leaves out further states, from −4.0 up. The atoms that count as magnetic here are half of the Ti."]}}